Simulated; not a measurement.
{"material": "amorphous SiO₂/largely crystalline HfO₂ with an oxide layer of 75% Li and 25% Sr", "family": "dipole layers between amorphous silica and largely crystalline hafnia", "design": {"dopant": "Sr", "codopant": "Li", "share": 75}, "added_cations_1e14_per_cm2": {"Li": 5.44, "Sr": 1.81}, "method": "Learned potentials made this structure. NEP89 quenched the two films, and PET-MAD relaxed them, and then, with every mass set to 25 u, melted the middle of the stack at 5000 K, held it at 3200 K for 4.5 ps, cooled it to 1400 K in 9 ps and then to 100 K, and relaxed it. r²SCAN at 500 eV (PAW, Γ point, dipole correction) then relaxed it for up to 12 steps, towards 0.12 eV/Å. Atoms tagged 0 stayed where the potentials put them, and those tagged 2 moved as one body. The undoped stacks' and crystalline oxides' values were calculated beforehand in the DFT code, with the same PAW files. A threshold shift is the vacuum step of a blank, which is the same stack with a layer of HfO₂, less this stack's.", "check_against_measurements": "This method missed its check: for six elements, differences between mean shifts were 0.32 V off, where 0.25 was allowed and predicting no change gives 0.44. That supports a large change's direction, and not its size. The other quantities are unchecked. No measured shift was compared for Li. Measured with Sr alone, in other stacks: the most negative of five caps of unknown dose (Kirsch et al., Applied Physics Letters, 2008), whose shifts were 0.25 to 0.6 V in size (Sivasubramani et al., VLSI Symposium 2007).", "limits": "There is no silicon channel, gate metal or fixed charge, and the layer was put at the interface by hand. The potentials have no explicit long-range electrostatics. PET-MAD's energies favour large dipoles more than r²SCAN's do, so it probably exaggerates differences between layers. The slab's free faces can set its gap. The melt's height is fixed by an assumed volume for each oxide, which the added thickness mostly repeats.", "note": "This is one small glass. Its step scatters from glass to glass by 0.6 to 1.2 V, depending on the layer, so only the mean of many is a prediction. A state's shares are as the DFT code divides it among the atoms, and another division would give other shares.", "zero_of_the_shifts": "The blank only adds HfO₂ to HfO₂, which should shift nothing, yet its vacuum step lies 0.26 ± 0.05 V from that of the stack with no layer, for an unknown cause. So the zero of these shifts is unsure by about that much, and those from the blank were mostly more negative than the measured ones.", "threshold_shift_of_all_cells_V": {"mean": -1.035, "standard_error": 0.076, "cells": 128, "mean_from_the_stack_with_no_layer": -0.77}, "r2SCAN": {"vacuum_step_hafnia_less_silica_eV": -0.832, "slab_gap_eV": 4.408, "highest_filled_state_shares": {"Si": 0.0, "O": 0.94, "Hf": 0.05, "Sr": 0.01, "Li": 0.0}, "lowest_empty_state_shares": {"Si": 0.0, "O": 0.39, "Hf": 0.6, "Sr": 0.0, "Li": 0.0}, "threshold_shift_V": -0.435, "largest_force_left_eV_per_angstrom": 0.083, "dopants": {"Li": {"effective_coordination_number": 3.29, "oxygen_bond_angstrom": 1.99, "share_of_its_oxygens_on_Si": 0.5, "share_of_its_oxygens_on_Hf": 0.75}, "Sr": {"effective_coordination_number": 5.99, "oxygen_bond_angstrom": 2.638, "share_of_its_oxygens_on_Si": 0.29, "share_of_its_oxygens_on_Hf": 0.79}}, "Si_O_Si_bridges": 42, "oxygens_on_one_Si": 12, "O_O_bonds": 0}, "structure_from_the_learned_potentials": {"cell_angstrom": [10.5, 10.5, 28.0], "elements": "Si O Si O O O O O O Si O O Si O O O Si O O O Si O O O Si O O O O O Si O Si Si Si Si Si Si O O O O O Si Si O O O Si O O Si O Si Si O O Si O Si O O O O Si O O O O O Si O O O O Hf O O O O Hf O O Hf O Hf Hf O O O O O Hf O Hf O Hf O Hf Hf Hf O Hf O Hf O Hf O Hf O O Hf O O Hf O Hf O O O O O O Hf Hf Hf Hf O O O O Hf O O O O O O O O O Hf O O O Sr O O Li O Li Li Li Li O Sr Li", "tags": "1101011001111011100000001111101011110001110010010010100110011011100100011222211212221212111121121112121222112221121122111211122112222222111122121111111111111", "positions_angstrom": [[6.374, 4.808, 11.176], [8.694, 1.871, 13.156], [9.562, 9.841, 6.693], [0.293, 6.173, 11.168], [8.583, 8.67, 6.085], [10.162, 3.678, 11.81], [0.588, 0.095, 14.023], [3.155, 3.699, 8.248], [9.185, 4.072, 5.988], [3.449, 5.548, 11.661], [2.018, 0.232, 10.105], [2.634, 9.382, 12.878], [7.424, 7.721, 9.944], [2.905, 9.26, 7.98], [3.691, 8.819, 10.46], [5.977, 3.58, 10.097], [2.427, 9.276, 9.542], [1.441, 1.63, 7.683], [7.373, 2.01, 6.167], [2.531, 6.176, 7.698], [7.741, 3.559, 6.619], [5.068, 5.57, 7.978], [2.299, 7.861, 5.757], [6.284, 1.317, 8.439], [1.46, 1.476, 10.99], [1.512, 2.782, 10.003], [6.689, 8.986, 10.63], [6.652, 0.162, 14.827], [7.914, 9.805, 12.711], [8.574, 0.166, 7.71], [6.433, 9.846, 12.028], [7.752, 3.458, 8.275], [3.783, 8.559, 12.044], [7.004, 2.541, 9.378], [5.421, 1.112, 15.124], [9.239, 2.329, 11.704], [7.122, 0.737, 7.182], [2.515, 6.272, 6.08], [0.587, 4.054, 7.703], [3.407, 7.014, 12.389], [5.838, 0.82, 11.905], [3.354, 5.691, 10.056], [2.121, 0.061, 5.779], [1.067, 1.28, 6.114], [0.051, 7.705, 10.813], [4.037, 5.784, 5.603], [10.129, 0.573, 5.78], [1.184, 8.249, 9.797], [3.575, 5.255, 8.532], [0.416, 9.106, 7.204], [7.41, 4.196, 12.194], [7.108, 8.424, 6.784], [10.457, 5.45, 13.687], [5.492, 5.781, 6.417], [1.964, 9.177, 6.654], [6.845, 6.258, 10.448], [5.213, 8.887, 12.717], [1.657, 3.068, 8.42], [7.347, 8.009, 8.343], [0.536, 4.982, 12.267], [9.037, 7.93, 10.287], [6.373, 9.893, 6.624], [5.464, 2.574, 14.416], [10.371, 1.162, 11.283], [1.083, 9.163, 13.398], [0.985, 2.749, 5.405], [1.237, 5.369, 5.532], [8.157, 2.104, 10.472], [6.233, 7.219, 6.151], [6.572, 4.59, 6.091], [0.334, 4.105, 6.103], [0.127, 8.732, 12.113], [4.486, 9.406, 18.09], [2.255, 8.039, 20.774], [0.492, 3.106, 22.589], [4.004, 6.925, 21.061], [5.749, 5.519, 20.575], [3.395, 4.134, 17.533], [3.961, 0.431, 14.878], [7.508, 0.299, 22.526], [5.588, 0.526, 18.457], [4.0, 3.11, 22.587], [0.498, 0.297, 22.532], [3.998, 1.674, 21.063], [7.379, 1.615, 18.86], [0.504, 6.923, 21.067], [9.414, 5.642, 18.463], [7.496, 3.108, 22.585], [3.85, 1.658, 18.924], [8.733, 1.206, 16.42], [5.012, 5.522, 14.891], [2.794, 3.249, 14.788], [9.246, 4.258, 22.162], [0.899, 4.31, 18.178], [5.884, 7.917, 18.352], [2.242, 0.262, 20.577], [9.214, 0.494, 18.362], [6.057, 7.413, 16.494], [6.924, 5.793, 15.611], [2.246, 4.257, 22.162], [7.582, 2.921, 16.904], [5.748, 2.79, 20.767], [9.751, 7.041, 14.837], [3.996, 5.549, 22.529], [0.494, 1.672, 21.06], [4.01, 8.358, 22.589], [4.436, 3.872, 15.73], [9.09, 8.906, 15.157], [5.749, 4.259, 22.156], [7.503, 8.358, 22.587], [5.754, 8.042, 20.766], [2.335, 5.823, 18.292], [8.689, 3.883, 18.132], [9.247, 5.518, 20.582], [2.032, 2.572, 18.124], [7.976, 6.52, 14.117], [9.257, 9.51, 22.158], [9.257, 8.04, 20.774], [0.436, 1.515, 18.915], [1.112, 7.947, 14.426], [4.168, 6.714, 18.961], [0.508, 8.355, 22.594], [7.951, 4.026, 15.327], [2.249, 1.414, 14.54], [8.615, 0.185, 14.477], [7.499, 1.674, 21.056], [5.757, 9.507, 22.157], [6.065, 4.345, 17.066], [2.381, 7.12, 16.895], [5.751, 0.266, 20.575], [7.495, 5.551, 22.534], [7.504, 6.925, 21.062], [4.0, 0.299, 22.531], [2.245, 2.786, 20.777], [9.252, 0.265, 20.571], [2.24, 5.514, 20.579], [1.841, 1.444, 16.534], [5.607, 1.639, 16.702], [7.595, 6.772, 18.929], [9.037, 6.45, 16.611], [0.498, 5.547, 22.539], [2.255, 9.508, 22.163], [7.118, 9.573, 18.241], [9.246, 2.792, 20.769], [10.049, 9.391, 17.906], [1.907, 9.26, 18.351], [2.333, 1.677, 12.338], [4.912, 4.947, 11.946], [4.275, 1.732, 11.943], [2.161, 4.743, 12.229], [8.561, 4.589, 13.58], [8.606, 8.492, 17.101], [9.222, 9.972, 11.363], [6.77, 2.467, 12.9], [0.574, 6.798, 18.973], [3.826, 7.715, 15.14], [5.349, 4.744, 18.827]]}, "structure_after_r2SCAN": {"cell_angstrom": [10.5, 10.5, 28.0], "elements": "Si O Si O O O O O O Si O O Si O O O Si O O O Si O O O Si O O O O O Si O Si Si Si Si Si Si O O O O O Si Si O O O Si O O Si O Si Si O O Si O Si O O O O Si O O O O O Si O O O O Hf O O O O Hf O O Hf O Hf Hf O O O O O Hf O Hf O Hf O Hf Hf Hf O Hf O Hf O Hf O Hf O O Hf O O Hf O Hf O O O O O O Hf Hf Hf Hf O O O O Hf O O O O O O O O O Hf O O O Sr O O Li O Li Li Li Li O Sr Li", "tags": "1101011001111011100000001111101011110001110010010010100110011011100100011222211212221212111121121112121222112221121122111211122112222222111122121111111111111", "positions_angstrom": [[6.322, 4.778, 11.136], [8.652, 1.854, 13.104], [9.562, 9.841, 6.693], [0.256, 6.119, 11.104], [8.583, 8.67, 6.085], [10.126, 3.635, 11.743], [0.414, 0.022, 13.927], [3.155, 3.699, 8.248], [9.185, 4.072, 5.988], [3.411, 5.528, 11.65], [1.934, 0.184, 10.053], [2.504, 9.328, 12.831], [7.359, 7.679, 9.927], [2.905, 9.26, 7.98], [3.621, 8.773, 10.441], [5.924, 3.575, 10.041], [2.369, 9.234, 9.519], [1.441, 1.63, 7.683], [7.373, 2.01, 6.167], [2.531, 6.176, 7.698], [7.741, 3.559, 6.619], [5.068, 5.57, 7.978], [2.299, 7.861, 5.757], [6.284, 1.317, 8.439], [1.406, 1.43, 10.939], [1.49, 2.762, 9.991], [6.579, 8.925, 10.582], [6.514, 0.17, 14.644], [7.83, 9.802, 12.583], [8.574, 0.166, 7.71], [6.332, 9.838, 11.943], [7.752, 3.458, 8.275], [3.697, 8.54, 12.025], [6.972, 2.54, 9.36], [5.228, 1.04, 14.937], [9.201, 2.291, 11.652], [7.122, 0.737, 7.182], [2.515, 6.272, 6.08], [0.587, 4.054, 7.703], [3.36, 6.988, 12.382], [5.747, 0.81, 11.789], [3.331, 5.699, 10.047], [2.121, 0.061, 5.779], [1.067, 1.28, 6.114], [-0.008, 7.646, 10.74], [4.037, 5.784, 5.603], [10.129, 0.573, 5.78], [1.126, 8.195, 9.729], [3.575, 5.255, 8.532], [0.416, 9.106, 7.204], [7.364, 4.141, 12.127], [7.108, 8.424, 6.784], [10.384, 5.38, 13.625], [5.492, 5.781, 6.417], [1.964, 9.177, 6.654], [6.781, 6.219, 10.408], [5.12, 8.906, 12.683], [1.657, 3.068, 8.42], [7.347, 8.009, 8.343], [0.492, 4.937, 12.211], [8.97, 7.866, 10.254], [6.373, 9.893, 6.624], [5.165, 2.485, 14.185], [10.314, 1.122, 11.215], [0.947, 9.096, 13.321], [0.985, 2.749, 5.405], [1.237, 5.369, 5.532], [8.115, 2.075, 10.435], [6.233, 7.219, 6.151], [6.572, 4.59, 6.091], [0.334, 4.105, 6.103], [0.031, 8.68, 12.025], [4.28, 9.27, 17.772], [1.999, 7.883, 20.568], [0.236, 2.95, 22.384], [3.748, 6.77, 20.855], [5.494, 5.363, 20.37], [3.186, 4.003, 17.41], [3.788, 0.306, 14.756], [7.252, 0.143, 22.32], [5.335, 0.398, 18.242], [3.744, 2.954, 22.382], [0.242, 0.141, 22.326], [3.742, 1.519, 20.857], [7.117, 1.486, 18.655], [0.248, 6.767, 20.862], [9.178, 5.505, 18.276], [7.24, 2.953, 22.38], [3.611, 1.493, 18.728], [8.549, 1.113, 16.268], [4.772, 5.424, 14.745], [2.511, 3.15, 14.752], [8.99, 4.102, 21.957], [0.659, 4.162, 17.968], [5.676, 7.785, 18.157], [1.986, 0.106, 20.372], [8.952, 0.33, 18.189], [5.922, 7.293, 16.307], [6.73, 5.664, 15.376], [1.99, 4.102, 21.957], [7.359, 2.807, 16.754], [5.492, 2.634, 20.562], [9.584, 6.966, 14.717], [3.74, 5.394, 22.323], [0.238, 1.516, 20.855], [3.754, 8.202, 22.384], [4.21, 3.777, 15.596], [8.901, 8.817, 15.001], [5.493, 4.104, 21.951], [7.248, 8.202, 22.381], [5.498, 7.886, 20.56], [2.086, 5.678, 18.109], [8.476, 3.738, 17.97], [8.991, 5.362, 20.376], [1.792, 2.425, 17.97], [7.847, 6.416, 13.941], [9.001, 9.355, 21.953], [9.002, 7.884, 20.568], [0.186, 1.364, 18.724], [0.957, 7.897, 14.356], [3.936, 6.59, 18.744], [0.253, 8.199, 22.389], [7.73, 3.881, 15.146], [2.077, 1.301, 14.447], [8.509, 0.131, 14.371], [7.243, 1.518, 20.851], [5.501, 9.352, 21.952], [5.855, 4.252, 16.876], [2.128, 6.974, 16.718], [5.495, 0.11, 20.37], [7.239, 5.395, 22.329], [7.248, 6.77, 20.856], [3.745, 0.143, 22.325], [1.989, 2.63, 20.572], [8.996, 0.109, 20.365], [1.984, 5.358, 20.374], [1.668, 1.217, 16.436], [5.387, 1.58, 16.511], [7.35, 6.636, 18.726], [8.806, 6.312, 16.43], [0.242, 5.391, 22.334], [1.999, 9.352, 21.957], [6.898, 9.448, 18.087], [8.99, 2.637, 20.563], [9.796, 9.25, 17.691], [1.658, 9.16, 18.114], [2.258, 1.61, 12.297], [4.87, 4.912, 11.915], [4.23, 1.809, 12.075], [2.12, 4.711, 12.196], [8.536, 4.451, 13.507], [8.328, 8.349, 16.919], [9.143, 9.936, 11.242], [6.714, 2.433, 12.848], [0.323, 6.656, 18.774], [3.659, 7.678, 15.097], [5.057, 4.686, 18.594]]}, "run_times": ["melt and quench of 2 cells with the learned potential PET-MAD, 64 runs (157 atoms): 3,216 to 5,076 s each on 4 vCPUs (AMD EPYC).", "r²SCAN relaxation, 128 runs (157 atoms): 80 to 782 s each on 16 vCPUs (AMD EPYC, Intel Xeon).", "HSE06 single point, 4 runs (157 atoms): 375 to 654 s each on 16 vCPUs (AMD EPYC)."]}